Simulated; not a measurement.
{"material": "amorphous Si₉₂B₈ oxynitride with 59% N", "nominal_atomic_percent": {"B": 3.18, "N": 35.53, "O": 24.69, "Si": 36.6}, "how_its_cells_were_made": "The learned potential PET-MAD-S 1.6 cooled 6 melts of about 99 atoms (starting temperature 4000 to 4300 K) at 110 to 120 K/ps, with its pressure corrected to DFT's, to 45% of their starting temperature, and then to 300 K in a few ps. VASP, in r²SCAN+rVV10 without spin, then relaxed each glass's atoms and volume at 0 K. Springs kept the hot anions from pairing. So fast a quench leaves more disorder than a real glass has, and the composition may really crystallise or unmix.", "cell": "Number 1 of 6. One cell's values scatter about the glass's.", "atoms_in_the_cell": {"B": 3, "N": 35, "O": 24, "Si": 36}, "structure": {"method": "A learned potential's quench, last relaxed in r²SCAN+rVV10 by our DFT code.", "cubic_cell_side_angstrom": 10.415, "positions_angstrom": {"B": [[6.16, 5.26, 7.88], [10.3, 10.23, 9.64], [4.74, 5.06, 9.22]], "N": [[3.85, 0.26, 3.76], [9.07, 9.44, 9.79], [1.6, 7.61, 6.94], [9.98, 5.93, 6.32], [3.9, 9.36, 6.61], [8.26, 3.45, 4.91], [1.15, 9.81, 10.08], [1.98, 7.19, 1.02], [8.26, 0.67, 5.63], [8.35, 8.19, 7.36], [5.11, 1.31, 1.27], [2.14, 1.62, 6.86], [10.37, 10.03, 6.93], [2.08, 4.67, 6.77], [8.88, 3.86, 9.97], [10.26, 2.56, 6.63], [7.82, 1.42, 0.12], [3.33, 9.76, 0.79], [6.09, 5.64, 9.31], [4.86, 4.55, 7.87], [1.98, 9.66, 4.95], [7.42, 0.19, 8.01], [8.81, 10.08, 2.98], [3.51, 7.66, 9.05], [7.55, 5.87, 1.27], [4.91, 7.07, 1.13], [6.63, 1.56, 3.56], [9.57, 7.54, 2.21], [10.21, 1.21, 9.05], [1.16, 9.37, 2.49], [6.25, 4.52, 3.89], [7.16, 5.55, 6.78], [0.8, 5.87, 3.47], [10.17, 8.2, 4.75], [8.46, 6.03, 4.19]], "O": [[4.3, 2.83, 3.2], [6.73, 7.48, 3.14], [1.6, 1.48, 2.91], [4.29, 4.01, 5.52], [3.45, 0.49, 8.78], [10.34, 5.53, 0.79], [5.64, 9.41, 2.2], [5.04, 1.34, 6.78], [6.02, 9.94, 10.07], [5.69, 2.07, 9.11], [7.19, 7.87, 10.04], [8.93, 6.4, 8.88], [7.46, 2.67, 7.26], [6.3, 3.62, 0.71], [10.27, 2.16, 1.1], [3.69, 5.2, 10.07], [1.55, 3.44, 4.58], [1.72, 3.86, 1.98], [2.31, 1.89, 0.31], [3.4, 5.19, 3.46], [3.98, 6.62, 6.5], [8.28, 3.47, 2.27], [0.72, 5.41, 8.74], [4.27, 8.04, 3.96]], "Si": [[7.79, 4.24, 0.92], [9.33, 2.19, 10.2], [0.83, 8.85, 5.93], [6.36, 6.62, 0.25], [8.46, 8.04, 9.1], [10.05, 6.48, 4.64], [1.05, 5.98, 7.22], [6.36, 1.56, 7.73], [1.47, 3.13, 6.17], [7.89, 0.48, 3.99], [7.3, 3.16, 3.53], [7.44, 4.98, 5.09], [4.99, 10.08, 0.89], [4.96, 1.37, 2.99], [8.62, 2.37, 6.14], [3.61, 0.63, 7.18], [8.08, 6.73, 2.66], [1.38, 2.35, 1.56], [10.0, 8.94, 3.14], [0.57, 6.56, 1.87], [8.59, 9.92, 6.92], [3.45, 6.81, 0.05], [3.69, 9.32, 4.87], [2.1, 0.06, 3.44], [5.26, 7.9, 2.64], [3.32, 7.86, 7.44], [9.89, 5.21, 9.72], [1.88, 4.56, 3.44], [3.76, 5.01, 6.67], [4.59, 4.2, 3.97], [7.56, 10.38, 9.71], [0.5, 1.18, 7.45], [2.56, 0.42, 10.09], [6.19, 2.09, 0.23], [1.85, 8.9, 1.0], [8.57, 6.51, 7.1]]}}, "density": {"method": "The volume that VASP's r²SCAN+rVV10 gave after the learned potential's quench.", "known_error": "It was 4% from the measured density (root mean square) in 45 oxide glasses and dense films.", "g_per_cm3": 2.82}, "thermal_conductivity": {"method": "Calculated by the harmonic theory of Allen and Feldman, in r²SCAN+rVV10 without spin, by our plane-wave PAW DFT code. That relaxed the cell's atoms again at its volume, to 0.003 eV/Å, and found its force constants by perturbation theory, at 500 eV and Γ. They were interpolated to 4×4×4 wavevectors, with the long-ranged forces of the Born charges. A mode's diffusivity sums its couplings to the others by the heat flux, and we gave that sum's delta function a Gaussian's standard deviation of 1.8 meV, which is four spacings of the lower half of the modes. The modes have Bose–Einstein statistics, and the structure is frozen at every temperature. Anharmonicity, the long free paths of sound waves, any electrons' heat and a film's interfaces are left out.", "known_error": "It usually reads low, and it failed its check on films. For about 55 bulk oxide glasses at room temperature, it gave a median 0.8 of the measured value, and 0.65 to 1.1 for eight in ten. About a quarter of those were measured as diffusivities, which we multiplied by our own heat capacities. For 19 oxide and nitride films the median was 0.8 too, but that range was 0.5 to 1.6, and it predicted the changes between one laboratory's films no better than assuming none. In–Zn and In–Ga–Zn oxides read 0.45 to 0.75, and no oxide of Hf or Zr could be checked. Other temperatures are nearly unchecked, and the cold values can be much lower still, as Si₃N₄'s was at 100 K.", "cautions": ["Some of these results are doubtful; see the notes after them."], "at_300_k_w_per_m_k": 1.23, "along_x_y_and_z_at_300_k_w_per_m_k": [1.23, 1.24, 1.22], "by_temperature_w_per_m_k": {"100 K": 0.468, "150 K": 0.742, "200 K": 0.952, "250 K": 1.11, "300 K": 1.23, "400 K": 1.4, "500 K": 1.5, "600 K": 1.57}, "notes_on_the_results": {"cautions": ["In this cell, halving or doubling the Gaussian changes the value at 100 K by 14%."]}}, "dielectric_response": {"method": "Perturbation theory in r²SCAN+rVV10 by our DFT code, on a shifted 2×2×2 mesh, with the ions' part from the harmonic modes at Γ. One soft mode can dominate that part in a cell.", "known_error": "These weren't themselves checked against measurements. In 356 oxide cells both constants were a median 2% above those of a method in VASP, whose static constant erred by about 25% against measured oxides. That one was 1.6 to 1.8 times too high for five of nine films with much La or Zr, and only 0.4 to 0.6 of the four highest measured constants, those of Nb₂O₅, SrTa₂O₆, LaLuO₃ and a bismuth borate.", "electronic_dielectric_constant": 3.35, "static_dielectric_constant": 6.43, "mean_born_charges_e": {"B": 2.01, "N": -2.25, "O": -1.87, "Si": 3.27}}, "run_times": ["r²SCAN+rVV10 relaxation, perturbation theory with a field and Allen–Feldman sums in our DFT code (98 atoms): 369 s on 16 vCPUs (AMD EPYC)."]}